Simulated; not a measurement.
{"series": "Splitting the dimer of MBr2, in the gas", "what_changes": "the central atom, M", "about": "These values are gathered from the members' own records, and the series may have further members that aren't given here. A pair of members is compared in the methods that have both. The methods disagree on it if two put it in opposite orders, each by more than any stated margin, and it's otherwise too close to tell if one is within that margin. Signs are counted likewise. A percentage is null where the mean size is within the margin. Agreement between methods doesn't show that they're right.", "quantities": [{"quantity": "the reaction's enthalpy at 298 K, in kJ/mol", "methods_and_checks": ["Single points, in Gaussian bases, on PBE0-D3(BJ) structures, with shared vibrational and spin–orbit terms. CCSD(T) is in a triple-zeta basis, with MP2's correction to quadruple zeta. A member may never have been made. The check that follows covers only the members that are marked as within it. On 20 measured enthalpies of splitting dimers (halides of Li, Na, K, Al, Ga, In, Sn and Fe, and Al2Me6), ωB97M-V is off by a mean of 5 kJ/mol (3.1%), and passes the marks that were set beforehand."], "members": [{"member": "BeBr2", "note": "The dimer is bridged by 2 Br.", "ωB97M-V": 98.0, "PBE0-D3(BJ)": 110.1, "r²SCAN-D4": 98.8, "ωB97M(2)": 97.2, "CCSD(T)": 97.7}, {"member": "MgBr2", "note": "The dimer is bridged by 2 Br.", "ωB97M-V": 155.4, "PBE0-D3(BJ)": 161.5, "r²SCAN-D4": 160.2, "ωB97M(2)": 156.7, "CCSD(T)": 160.3}, {"member": "CaBr2", "note": "The dimer is bridged by 3 Br.", "ωB97M-V": 205.5, "PBE0-D3(BJ)": 207.2, "r²SCAN-D4": 207.6, "ωB97M(2)": 207.5, "CCSD(T)": 209.2}, {"member": "SrBr2", "note": "The dimer is bridged by 3 Br.", "ωB97M-V": 224.0, "PBE0-D3(BJ)": 221.0, "r²SCAN-D4": 220.7, "ωB97M(2)": 228.9, "CCSD(T)": 237.0}, {"member": "MnBr2", "note": "The dimer is bridged by 2 Br. In ωB97M-V, [MnBr2]2 is a mixture of spins (⟨S²⟩ is 4.99, against 0.00 for a pure singlet), and its energy isn't corrected for that. In ωB97M-V the undecet of [MnBr2]2 is only 6 kJ/mol higher, which is too little to be sure of its spin.", "ωB97M-V": 148.4, "PBE0-D3(BJ)": 142.6, "r²SCAN-D4": 141.7, "ωB97M(2)": 147.8}, {"member": "FeBr2", "note": "It's within the check. The dimer is bridged by 2 Br. In ωB97M-V, [FeBr2]2 is a mixture of spins (⟨S²⟩ is 4.00, against 0.00 for a pure singlet), and its energy isn't corrected for that. In ωB97M-V the nonet of [FeBr2]2 is only 8 kJ/mol higher, which is too little to be sure of its spin.", "ωB97M-V": 144.6, "PBE0-D3(BJ)": 142.6, "r²SCAN-D4": 160.2, "ωB97M(2)": 152.6}, {"member": "CoBr2", "note": "The dimer is bridged by 2 Br. In ωB97M-V, [CoBr2]2 is a mixture of spins (⟨S²⟩ is 3.01, against 0.00 for a pure singlet), and its energy isn't corrected for that. In ωB97M-V the septet of [CoBr2]2 is only 2 kJ/mol higher, which is too little to be sure of its spin.", "ωB97M-V": 120.4, "PBE0-D3(BJ)": 125.9, "r²SCAN-D4": 124.7, "ωB97M(2)": 123.9}, {"member": "NiBr2", "note": "The dimer is bridged by 2 Br. In ωB97M-V, [NiBr2]2 is a mixture of spins (⟨S²⟩ is 2.00, against 0.00 for a pure singlet), and its energy isn't corrected for that. In ωB97M-V the quintet of [NiBr2]2 is only 2 kJ/mol higher, which is too little to be sure of its spin.", "ωB97M-V": 128.7, "PBE0-D3(BJ)": 131.8, "r²SCAN-D4": 126.1, "ωB97M(2)": 131.3}, {"member": "ZnBr2", "note": "The dimer is bridged by 2 Br.", "ωB97M-V": 81.2, "PBE0-D3(BJ)": 86.5, "r²SCAN-D4": 87.1, "ωB97M(2)": 81.9, "CCSD(T)": 84.2}, {"member": "CdBr2", "note": "The dimer is bridged by 2 Br.", "ωB97M-V": 87.8, "PBE0-D3(BJ)": 87.0, "r²SCAN-D4": 89.5, "ωB97M(2)": 89.8, "CCSD(T)": 87.1}, {"member": "GeBr2", "note": "The dimer is bridged by 2 Br.", "ωB97M-V": 77.5, "PBE0-D3(BJ)": 87.1, "r²SCAN-D4": 81.0, "ωB97M(2)": 77.1, "CCSD(T)": 76.0}, {"member": "SnBr2", "note": "It's within the check. The dimer is bridged by 2 Br.", "ωB97M-V": 105.8, "PBE0-D3(BJ)": 109.5, "r²SCAN-D4": 104.8, "ωB97M(2)": 105.6, "CCSD(T)": 105.1}, {"member": "PbBr2", "note": "The dimer is bridged by 2 Br.", "ωB97M-V": 121.2, "PBE0-D3(BJ)": 121.7, "r²SCAN-D4": 118.7, "ωB97M(2)": 122.9, "CCSD(T)": 122.2}], "agreement": {"margin": 4.0, "all methods": {"on_each_member's_sign": {"agree": 13, "disagree": 0}, "on_each_pair's_order": {"agree": 70, "disagree": 0, "too_close_to_tell": 8}}, "PBE0-D3(BJ) against ωB97M-V": {"on_each_member's_sign": {"agree": 13, "disagree": 0}, "on_each_pair's_order": {"agree": 72, "disagree": 0, "too_close_to_tell": 6}, "mean_difference": 2.77, "mean_absolute_difference_as_percent_of_the_mean_size": 3.5, "mean_absolute_difference_in_changes_between_members_as_percent_of_their_mean_size": 11.6}, "r²SCAN-D4 against ωB97M-V": {"on_each_member's_sign": {"agree": 13, "disagree": 0}, "on_each_pair's_order": {"agree": 72, "disagree": 0, "too_close_to_tell": 6}, "mean_difference": 1.74, "mean_absolute_difference_as_percent_of_the_mean_size": 3.2, "mean_absolute_difference_in_changes_between_members_as_percent_of_their_mean_size": 12.0}, "ωB97M(2) against ωB97M-V": {"on_each_member's_sign": {"agree": 13, "disagree": 0}, "on_each_pair's_order": {"agree": 75, "disagree": 0, "too_close_to_tell": 3}, "mean_difference": 1.9, "mean_absolute_difference_as_percent_of_the_mean_size": 1.7, "mean_absolute_difference_in_changes_between_members_as_percent_of_their_mean_size": 5.4}, "CCSD(T) against ωB97M-V": {"on_each_member's_sign": {"agree": 9, "disagree": 0}, "on_each_pair's_order": {"agree": 34, "disagree": 0, "too_close_to_tell": 2}, "mean_difference": 2.49, "mean_absolute_difference_as_percent_of_the_mean_size": 2.5, "mean_absolute_difference_in_changes_between_members_as_percent_of_their_mean_size": 7.8}}}]}